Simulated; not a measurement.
{"formula": "Zn3Ni5Fe16O32", "space_group": "P1", "property": "orbital make-up of the electronic states", "method": {"name": "r²SCAN+U (U = 2.4 eV on Ni and 2.5 eV on Fe), with Löwdin's projections of the states", "program": "our DFT code", "known_error": "In our tests on eleven compounds of Cr to Ni, VASP's U, which acts on other orbitals than our DFT code's, gave the d states 1 to 9 points more of the valence edge, in one made the lowest empty state another band's, and moved the d states' centre up by up to 0.4 eV and the anion's p down by up to 0.6 in the five where those were compared, while another choice of orbitals often changes a share by 10 to 60% of itself."}, "notes": ["Our DFT code projects the states on free atoms' orbitals, made orthogonal by Löwdin's method, and our own script averages over energy, so counts and shares are approximate.", "A shell's centre is the mean energy of the middle 80% of its filled states, over all its element's atoms, and its marks are the means around their 10% and 90% points. Its count includes its share of the bonds, so a formally empty shell has one too.", "What a shell has below the lowest energy that is counted, as in the 2s bands of N, O and F, is left out, so its count can be short.", "In our tests against measurement (in arXiv:1505.05245 and arXiv:2007.11150), r²SCAN put the d states of Zn and Cd 1.6 to 3.2 eV too high.", "Energies are from the valence-band top, and states are counted down to −12 eV, or −17 for Zn 3d. A shell may have gaps between its marks, so its centre is a mean and needn't be a level. Weight in a distant band can pull a mark far out, and the centre too.", "The U lowers the filled states of the shell that it acts on and raises the empty ones, so these figures depend on its size.", "The shares of the highest filled and the lowest empty state are means over any states that are degenerate with them. Those within 0.3 eV can differ, since a flatter band nearby can outweigh that state.", "The rest of the states lies in shells that aren't named, such as most elements' outer s, or in no orbital, as between the atoms. Most metals' empty p shells aren't projected on, so their neighbours' counts and shares take in part of that weight.", "The remaining notes are on the crystal's structure and ground state.", "In our tests on oxides, the gap in r²SCAN with a U missed measured ones by 0.5 eV on average, and was about as often too wide as too narrow.", "r²SCAN+U can choose the wrong magnetic order, or give one to a crystal that really has none."], "values": {"filled_shells": {"Zn 3d": {"electrons_per_atom": 9.9, "centre_eV": -4.82, "lower_mark_eV": -5.8, "upper_mark_eV": -2.6}, "Ni 3d": {"electrons_per_atom": 8.2, "centre_eV": -2.75, "lower_mark_eV": -5.4, "upper_mark_eV": -1.0}, "Fe 3d": {"electrons_per_atom": 5.7, "centre_eV": -6.16, "lower_mark_eV": -7.7, "upper_mark_eV": -2.4}, "O 2p": {"electrons_per_atom": 5.2, "centre_eV": -3.55, "lower_mark_eV": -6.6, "upper_mark_eV": -1.1}}, "shares_within_0.3_eV_of_the_valence_band_top_percent": {"O 2p": 72, "Ni 3d": 13, "Fe 3d": 11, "Zn 3d": 2, "the rest": 2}, "shares_within_0.3_eV_of_the_conduction_band_bottom_percent": {"Fe 3d": 91, "O 2p": 7, "Ni 3d": 1, "the rest": 2}, "shares_of_the_highest_filled_state_percent": {"O 2p": 74, "Fe 3d": 12, "Ni 3d": 11, "Zn 3d": 1, "the rest": 2}, "shares_of_the_lowest_empty_state_percent": {"Fe 3d": 93, "O 2p": 4, "Ni 3d": 1, "the rest": 2}, "other_spins_edge_below_the_valence_band_top_eV": 0.61, "other_spins_edge_above_the_conduction_band_bottom_eV": 0.64, "top_and_bottom_have_opposite_spins": true}, "structure": {"cell": {"a": 8.396, "b": 8.388, "c": 8.404, "alpha": 90.12, "beta": 90.35, "gamma": 90.05}, "sites": [["Zn", "1a", -0.0007, -0.0003, 0.001], ["Zn", "1a", 0.2446, 0.2559, 0.7571], ["Zn", "1a", 0.491, 0.0007, 0.5057], ["Ni", "1a", 0.1199, 0.3773, 0.1283], ["Ni", "1a", 0.1225, 0.8774, 0.6311], ["Ni", "1a", 0.3683, 0.8772, 0.8778], ["Ni", "1a", 0.3699, 0.3781, 0.3779], ["Ni", "1a", 0.8717, 0.3768, 0.8799], ["Fe", "1a", 0.1214, 0.6267, 0.8788], ["Fe", "1a", 0.1275, 0.1321, 0.3812], ["Fe", "1a", 0.2453, 0.7566, 0.2539], ["Fe", "1a", 0.3631, 0.1316, 0.1263], ["Fe", "1a", 0.3664, 0.6306, 0.6289], ["Fe", "1a", 0.4928, 0.4981, 0.0021], ["Fe", "1a", 0.617, 0.3746, 0.6289], ["Fe", "1a", 0.6176, 0.6262, 0.3784], ["Fe", "1a", 0.6192, 0.127, 0.877], ["Fe", "1a", 0.619, 0.8775, 0.1283], ["Fe", "1a", 0.7471, 0.252, 0.2544], ["Fe", "1a", 0.7464, 0.7554, 0.7544], ["Fe", "1a", 0.8731, 0.878, 0.3795], ["Fe", "1a", 0.8734, 0.6229, 0.1267], ["Fe", "1a", 0.8769, 0.1283, 0.6367], ["Fe", "1a", 0.9963, 0.498, 0.5044], ["O", "1a", 0.1097, 0.1217, 0.6174], ["O", "1a", 0.1103, 0.3926, 0.8887], ["O", "1a", 0.1119, 0.6269, 0.1248], ["O", "1a", 0.1112, 0.8843, 0.3813], ["O", "1a", 0.1234, 0.3706, 0.3748], ["O", "1a", 0.1264, 0.6272, 0.6345], ["O", "1a", 0.1278, 0.8605, 0.871], ["O", "1a", 0.1291, 0.1337, 0.1418], ["O", "1a", 0.3623, 0.1351, 0.3662], ["O", "1a", 0.3646, 0.8618, 0.6367], ["O", "1a", 0.3646, 0.6278, 0.8717], ["O", "1a", 0.3682, 0.3705, 0.1334], ["O", "1a", 0.3791, 0.6269, 0.3839], ["O", "1a", 0.3807, 0.884, 0.1278], ["O", "1a", 0.3838, 0.1208, 0.8911], ["O", "1a", 0.3841, 0.3913, 0.6203], ["O", "1a", 0.6163, 0.1194, 0.1236], ["O", "1a", 0.6172, 0.6215, 0.6209], ["O", "1a", 0.6195, 0.8832, 0.8884], ["O", "1a", 0.6205, 0.3865, 0.3852], ["O", "1a", 0.6236, 0.3707, 0.8706], ["O", "1a", 0.6254, 0.6315, 0.135], ["O", "1a", 0.6319, 0.1377, 0.6378], ["O", "1a", 0.632, 0.8646, 0.3682], ["O", "1a", 0.858, 0.1331, 0.87], ["O", "1a", 0.8584, 0.8639, 0.1408], ["O", "1a", 0.8612, 0.3706, 0.6307], ["O", "1a", 0.864, 0.6326, 0.3731], ["O", "1a", 0.8704, 0.3871, 0.1277], ["O", "1a", 0.8709, 0.8842, 0.6195], ["O", "1a", 0.8743, 0.626, 0.8876], ["O", "1a", 0.8758, 0.1189, 0.3856]], "relaxed_in": "r²SCAN+U (U = 2.4 eV on Ni and 2.5 eV on Fe)", "starting_structure": "a calculated one from the Open Quantum Materials Database"}, "ground_state": {"method": "r²SCAN+U", "program": "our DFT code", "energy_above_hull_meV_per_atom": 9, "magnetic_order": "ferrimagnetic"}, "run_times": {"this_property": ["Our DFT code, r²SCAN+U single point with density of states (56 atoms, 3×3×3 k-mesh, 7×7×7 k-mesh for the density of states, spin-polarised): 40 min on 16 vCPUs (Intel Xeon)."]}}